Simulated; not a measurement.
{"formula": "BaSr3O4", "space_group": "Cmmm", "property": "phonon spectrum", "method": {"name": "harmonic phonons by finite displacements in r²SCAN", "program": "The DFT code for the forces and phonopy 4.13 for the interpolation, with our own scripts for the force constants and sums", "known_error": "In our tests of r²SCAN on insulators without moments, the highest optical frequency at Γ, without any longitudinal shift, was typically 1.3% from the measured one (91 crystals) and the entropy at 298 K 1.2% (62), with nine in ten within about 6 and 4%, but one soft polar mode was 30% too low."}, "notes": ["The force constants are from frozen waves at 8 distinct wavevectors, on a superlattice that is at least 14 Å across.", "The LO–TO splitting is from Born charges and ε∞ found by perturbation theory with r²SCAN.", "The optical frequencies at Γ are without the shift of the longitudinal modes.", "The sums over the modes are given whether or not the crystal survives to each temperature, and leave out anharmonicity and thermal expansion.", "An instability between the calculated wavevectors could be missed, as could a weak one to a uniform strain.", "The Debye temperature is that of a Debye spectrum with the same mean frequency, and can lie far from the usual one, which rests on the sound waves.", "The dispersion's lines are in the reciprocal axes of the conventional cell, and run from Γ up to the wave that doubles the primitive cell. A point with * is interpolated, which is least sure for the lowest branches, and can make a real mode imaginary. At ζ = 0 the longitudinal modes have their shift for that direction.", "Wavevectors q are in the reciprocal axes of the conventional cell. After ≡ comes the shortest equivalent one.", "The remaining notes are on the crystal's structure and ground state.", "The gap in r²SCAN is typically 20 to 30% too narrow, by our tests."], "caution": "The crystal's structure or ground state is in some doubt; see the notes after the results.", "structure": {"cell": {"a": 7.45, "b": 10.521, "c": 3.715}, "sites": [["Ba", "2a", 0, 0, 0], ["Sr", "2b", 0.5, 0, 0], ["Sr", "4f", 0.25, 0.25, 0.5], ["O", "4h", 0.261, 0, 0.5], ["O", "4i", 0, 0.255, 0]], "relaxed_in": "r²SCAN", "starting_structure": "a calculated one from the Alexandria database"}, "values": {"has_imaginary_modes": false, "highest_frequency_cm-1": 456, "optical_frequencies_at_gamma_cm-1": [84, 86, 90, 92, 117, 118, 150, 161, 168, 184, 212, 214, 220, 228, 229, 231, 283, 291, 300, 396, 442], "highest_longitudinal_frequency_at_gamma_cm-1": 456, "frequencies_at_zone_boundary_cm-1": {"q = (1/2, 1/2, 0)": [63, 65, 75, 75, 98, 109, 113, 135, 136, 147, 171, 176, 191, 199, 202, 216, 252, 261, 271, 283, 342, 355, 444, 446], "q = (1, 0, 0) ≡ (0, 1, 0)": [68, 75, 85, 87, 92, 99, 113, 127, 141, 143, 171, 174, 176, 181, 211, 219, 232, 232, 266, 280, 363, 370, 417, 428], "q = (1, 0, 1/2)": [81, 82, 88, 90, 108, 115, 120, 120, 164, 166, 169, 201, 212, 216, 221, 221, 228, 253, 286, 288, 289, 298, 396, 440], "q = (1/2, 1/2, 1/2)": [85, 99, 104, 104, 117, 118, 130, 143, 161, 170, 180, 184, 201, 211, 234, 235, 256, 264, 285, 289, 336, 342, 368, 378], "q = (0, 0, 1/2)": [85, 90, 105, 125, 133, 133, 144, 147, 148, 152, 174, 176, 202, 217, 253, 259, 265, 265, 268, 270, 283, 338, 373, 415]}, "dispersion_cm-1": {"(ζ, 0, 0)": {"ζ = 0": [0, 0, 0, 84, 86, 89, 93, 117, 118, 150, 168, 184, 199, 214, 219, 220, 228, 229, 283, 291, 300, 396, 442, 454], "ζ = 1/4*": [33, 33, 58, 84, 89, 91, 92, 117, 129, 152, 172, 182, 196, 204, 218, 221, 232, 244, 276, 289, 297, 394, 441, 450], "ζ = 1/2*": [58, 64, 82, 89, 91, 94, 111, 114, 153, 153, 167, 174, 189, 193, 204, 208, 246, 260, 277, 287, 304, 386, 435, 440], "ζ = 3/4*": [68, 84, 85, 89, 91, 94, 106, 140, 143, 148, 158, 174, 183, 188, 206, 210, 239, 250, 270, 274, 352, 371, 426, 429], "ζ = 1": [68, 75, 85, 87, 92, 99, 113, 127, 141, 143, 171, 174, 176, 181, 211, 219, 232, 232, 266, 280, 363, 370, 417, 428]}, "(0, ζ, 0)": {"ζ = 0": [0, 0, 0, 84, 86, 91, 93, 117, 118, 161, 168, 172, 206, 212, 220, 228, 229, 231, 283, 284, 291, 396, 442, 456], "ζ = 1/4*": [27, 27, 45, 84, 89, 92, 94, 116, 116, 164, 171, 172, 203, 206, 222, 228, 231, 233, 283, 285, 299, 393, 441, 456], "ζ = 1/2*": [47, 49, 83, 86, 92, 94, 102, 111, 115, 167, 170, 178, 194, 194, 221, 228, 233, 235, 278, 286, 321, 385, 434, 451], "ζ = 3/4*": [62, 65, 87, 91, 92, 104, 107, 120, 121, 158, 172, 180, 181, 182, 215, 222, 233, 234, 270, 283, 348, 375, 423, 438], "ζ = 1": [68, 75, 85, 87, 92, 99, 113, 127, 141, 143, 171, 174, 176, 181, 211, 219, 232, 232, 266, 280, 363, 370, 417, 428]}, "(0, 0, ζ)": {"ζ = 0": [0, 0, 0, 86, 86, 89, 93, 117, 118, 150, 161, 184, 209, 212, 214, 220, 228, 231, 283, 291, 300, 396, 442, 452], "ζ = 1/8*": [33, 34, 59, 88, 93, 97, 103, 118, 131, 153, 165, 183, 206, 207, 218, 234, 236, 242, 278, 288, 297, 384, 428, 448], "ζ = 1/4*": [60, 64, 93, 102, 106, 119, 122, 123, 154, 156, 175, 177, 199, 199, 215, 243, 252, 270, 278, 288, 305, 352, 394, 439], "ζ = 3/8*": [76, 90, 94, 116, 125, 127, 141, 147, 155, 162, 165, 174, 201, 209, 226, 253, 264, 271, 275, 277, 306, 348, 360, 424], "ζ = 1/2": [85, 90, 105, 125, 133, 133, 144, 147, 148, 152, 174, 176, 202, 217, 253, 259, 265, 265, 268, 270, 283, 338, 373, 415]}}, "density_of_states": {"bin_width_cm-1": 25, "percent_of_modes": [0, 1, 3, 13, 11, 8, 10, 9, 9, 5, 9, 7, 2, 3, 3, 2, 2, 4, 0]}, "mean_frequency_cm-1": 203, "mean_frequency_by_element_cm-1": {"Ba": 108, "Sr": 136, "O": 278}, "debye_temperature_of_the_mean_frequency_K": 390, "widest_gap_cm-1": 0, "zero_point_energy_meV_per_atom": 37.8, "vibrational_free_energy_meV_per_atom": {"50 K": 37, "100 K": 35, "200 K": 19, "298 K": -8, "600 K": -129, "1000 K": -350}, "vibrational_entropy_J_per_K_mol_atoms": {"50 K": 2.5, "100 K": 9.1, "200 K": 21.1, "298 K": 29.8, "600 K": 46.3, "1000 K": 58.9}, "isochoric_heat_capacity_J_per_K_mol_atoms": {"50 K": 5.7, "100 K": 13.6, "200 K": 20.5, "298 K": 22.7, "600 K": 24.3, "1000 K": 24.7}, "isochoric_specific_heat_at_298_K_J_per_g_K": 0.391, "mean_on_site_force_constant_N_per_m": {"Ba": 113, "Sr": 109, "O": 79}, "rms_displacement_along_one_axis_at_298_K_Å": {"Ba": 0.083, "Sr": 0.082, "O": 0.095}, "rms_displacement_along_one_axis_at_0_K_Å": {"Ba": 0.036, "Sr": 0.04, "O": 0.065}, "rms_displacement_by_axis_at_298_K_Å": {"Ba": {"a": 0.083, "b": 0.082, "c": 0.083}, "Sr": {"a": 0.082, "b": 0.083, "c": 0.082}, "O": {"a": 0.095, "b": 0.097, "c": 0.095}}}, "ground_state": {"method": "r²SCAN", "program": "dft", "energy_above_hull_meV_per_atom": 26, "magnetic_order": "none"}, "notes_on_the_results": {"notes": ["The zone's boundary is listed only where a wave doubles the cell. The softest mode there has 75% of its kinetic energy on Ba and 23% on Sr, and moves the atoms mostly along c. Ba moves furthest.", "The spectrum has no gap wider than 6 cm⁻¹.", "The remaining notes are on the crystal's structure and ground state.", "Learned potentials relaxed some other structures of this formula and put them higher, and DFT didn't calculate them, so one may still be lower."]}, "run_times": {"this_property": ["r²SCAN single point, 41 runs: from 11 s (8 atoms, 128 k-points) to 43 s (16 atoms, 64 k-points) on 4 vCPUs (AMD EPYC), summing to 18 min.", "r²SCAN single point, 14 runs (32 atoms, 32 k-points): 15 to 19 s each on 16 vCPUs (AMD EPYC), summing to 4.1 min.", "r²SCAN DFPT permittivity and Born charges with their ground state (8 atoms, 54 k-points, further k-points of its own for the field's response): 22 s on 4 vCPUs (AMD EPYC).", "phonopy, phonon spectrum and thermal properties from given force constants (8 atoms): 2 s on 4 vCPUs (AMD EPYC).", "phonopy, phonon density of states from given force constants (8 atoms): 2 s on 4 vCPUs (AMD EPYC).", "phonopy, phonon dispersion from given force constants (8 atoms): 2 s on 4 vCPUs (AMD EPYC).", "Together these used 2.3 vCPU-hours."]}}